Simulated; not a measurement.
{"formula": "Rb2KDyF6", "space_group": "P2_1/c", "property": "relaxed structure and formation energy", "method": {"name": "r²SCAN", "program": "our DFT code", "known_error": "On compounds of trivalent lanthanides with 4f in the core in our tests, it missed measured volumes by 1.5% and five formation enthalpies by 0.1 eV per atom on average. Its competing phases and elements may have used any of our builds. Put on one zero, their energies agreed within 0.13 meV per atom in nine of ten, but about one magnetic run in fifty ended in another state."}, "notes": ["A learned potential took the relaxation's first steps, and DFT finished it. No distortion of lower symmetry was looked for, except any that an order of spins or orbitals brings, so the crystal may be unstable against one.", "The hull is built from a list of measured and predicted phases of these elements, in the same method. Most of those were relaxed by a learned potential and then loosely by DFT, which in a few left the potential's cell as it was.", "A label such as F1 counts that element's sites, in the structure's order.", "The formation energy is relative to bcc Rb, bcc K, hcp Dy (taken without spin, though weak 5d moments would lower that metal by about 20 meV per atom in r²SCAN with 4f frozen) and F₂ molecules.", "Our list of phases has no other structure of this formula, so none was compared.", "Dy is calculated as trivalent, with its 4f electrons held in the core, so their moment and levels are left out. Its PAW file is pslibrary's, regenerated with an added f projector that was set by agreement with VASP.", "Holding 4f in the core leaves false steps in formation energy from one lanthanide to the next. The energy above the hull mostly cancels these steps. A frozen 4f shell overstates the lanthanides' contraction. In our r²SCAN tests against measured cells, insulators' volumes were typically 2% too large with Pr or Nd and 1 to 2% too small with Dy to Tm, against 0.5% too large with Y, La or Lu.", "The gap in r²SCAN is usually too narrow, but the 4f levels that are left out, above all Pr's and Tb's, can really lie inside a wide gap, and make the real one narrower still."], "values": {"formation_energy_eV_per_atom": -3.589, "energy_above_hull_meV_per_atom": 0, "band_gap_eV": 7.31, "gap_is_direct": false, "least_direct_gap_eV": 7.35, "density_g_per_cm3": 4.09, "volume_Å3_per_atom": 19.74, "magnetic_order_without_4f_moments": "none", "dimensions_of_bonding": 3, "is_polar": false, "nearest_neighbours_Å": {"Dy–F": 2.17, "K–F": 2.59, "Rb–F": 2.8}, "neighbours": {"Rb": "8 F at 2.80 to 3.33 Å [1 more F at 3.78 Å]", "K": "6 F (2 at 2.59, 2 at 2.60 and 2 at 2.63 Å) [KF₆ octahedron, angles 86 to 94°]", "Dy": "6 F (4 at 2.17 and 2 at 2.18 Å) [DyF₆ octahedron]", "F1": "1 Dy at 2.17 Å, 1 K at 2.59 Å and 3 Rb (1 at 2.82, 1 at 3.10 and 1 at 3.23 Å)", "F2": "1 Dy at 2.18 Å, 1 K at 2.63 Å and 3 Rb (1 at 2.81, 1 at 3.04 and 1 at 3.33 Å)", "F3": "1 Dy at 2.17 Å, 1 K at 2.60 Å and 2 Rb at 2.80 and 2.86 Å"}, "shortest_distances_of_other_pairs_Å": {"Rb–K": 3.78, "Rb–Dy": 3.8}, "lowest_mixture_of_other_formulas": [{"formula": "Rb3DyF6", "space_group": "P2_1/c", "share_of_atoms": 0.5, "formation_energy_eV_per_atom": -3.573, "structure_is_from": "OQMD"}, {"formula": "K2DyF5", "space_group": "Pnma", "share_of_atoms": 0.4, "formation_energy_eV_per_atom": -3.79, "structure_is_from": "the Materials Project"}, {"formula": "RbF", "space_group": "Fm-3m", "share_of_atoms": 0.1, "formation_energy_eV_per_atom": -2.87, "structure_is_from": "the Materials Project"}], "energy_above_that_mixture_meV_per_atom": 0}, "structure": {"cell": {"a": 6.469, "b": 6.644, "c": 11.204, "beta": 124.92}, "sites": [["Rb", "4e", 0.2349, 0.0459, 0.7484], ["K", "2a", 0, 0, 0], ["Dy", "2d", 0.5, 0, 0.5], ["F", "4e", 0.1887, 0.1859, 0.4582], ["F", "4e", 0.2641, 0.7346, 0.4457], ["F", "4e", 0.3642, 0.0373, 0.2736]], "relaxed_in": "r²SCAN", "before_relaxation": {"source": "a calculated one from the Alexandria database", "space_group": "P2_1/c", "cell": {"a": 6.573, "b": 6.739, "c": 11.392, "beta": 124.91}, "sites": [["Rb", "4e", 0.2354, 0.0436, 0.7476], ["K", "2a", 0, 0, 0], ["Dy", "2d", 0.5, 0, 0.5], ["F", "4e", 0.1901, 0.1845, 0.4585], ["F", "4e", 0.265, 0.7354, 0.4443], ["F", "4e", 0.367, 0.0395, 0.2753]]}}, "notes_on_the_results": {"notes": ["The relaxed crystal is itself among the listed phases, one built by analogy with a form of Rb₂KYF₆.", "No moments survive from a start with parallel spins.", "The band gap is indirect, from the zone-boundary point k = (0, 0.5, 0.5) to Γ. The least direct gap lies at Γ. Here k is in the reciprocal axes of the conventional cell."]}, "run_times": {"relaxation_and_ground_state": ["The learned potential PET-OMat, first guess at the structure, which DFT may not use (20 atoms): 6 s on 4 vCPUs (Intel Xeon).", "Our DFT code, r²SCAN single point (20 atoms, 24 k-points, spin-polarised): 32 s on 4 vCPUs (Intel Xeon).", "Our DFT code, r²SCAN single point (20 atoms, 96 k-points): 13 s on 16 vCPUs (Intel Xeon).", "Our DFT code, r²SCAN relaxation (20 atoms, 24 k-points, 5 steps): 10 s on 16 vCPUs (Intel Xeon).", "Our DFT code, r²SCAN single point with band energies, 2 runs (20 atoms, 24 k-points): 11 s (bands at 21 k-points) and 21 s (bands at 79 k-points) on 16 vCPUs (Intel Xeon).", "Together these used 17 vCPU-minutes."]}}